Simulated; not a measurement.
{"formula": "ZnGa2Se4", "space_group": "I-42m", "property": "Bader charges", "method": {"name": "r²SCAN, with Bader's analysis of the density", "program": "our DFT code", "known_error": "In our tests on over 100 crystals, our DFT code's and VASP's mean charges of an element differed by 0.01 e in the median, and by about 0.3 e at most, in perchlorates, where our DFT code's match a calculation with all the electrons."}, "notes": ["A Bader charge is not an oxidation state: in a salt it's usually smaller, and in an alloy it also counts how the atoms share the space.", "Our own script averages the atoms' charges, and gives any maximum of the density on a bond between two like atoms of a non-metal or metalloid to those atoms.", "The remaining notes are on the crystal's structure and ground state.", "The gap in r²SCAN is typically 20 to 30% too narrow, by our tests."], "caution": "The crystal's structure or ground state is in some doubt; see the notes after the results.", "values": {"mean_charges_e": {"Zn": 0.81, "Ga": 1.08, "Se": -0.74}, "mean_basin_volumes_Å3": {"Zn": 14.7, "Ga": 14.6, "Se": 31.1}}, "structure": {"cell": {"a": 5.463, "c": 11.28}, "sites": [["Zn", "2a", 0, 0, 0], ["Ga", "4d", 0, 0.5, 0.25], ["Se", "8i", 0.2346, 0.2346, 0.3802]], "relaxed_in": "r²SCAN", "starting_structure": "a calculated one from the Alexandria database"}, "ground_state": {"method": "r²SCAN", "program": "our DFT code", "energy_above_hull_meV_per_atom": 8, "magnetic_order": "none"}, "notes_on_the_results": {"notes": ["The remaining notes are on the crystal's structure and ground state.", "The crystal lies 8 meV per atom above another structure of this formula, one from the Materials Project in space group I-4."]}, "run_times": {"this_property": ["Our DFT code, r²SCAN single point with Bader charges (7 atoms, 245 k-points): 15 s on 4 vCPUs (AMD EPYC)."]}}